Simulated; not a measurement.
{"formula": "Ce(SeO3)2", "space_group": "P2_1/c", "property": "relaxed structure and formation energy", "method": {"name": "r²SCAN", "program": "dft", "known_error": "On oxides and halides in our tests, it missed measured formation enthalpies by 0.07 eV per atom and volumes by 1% on average. Its competing phases and elements may have used any of our builds. Put on one zero, their energies agreed within 0.13 meV per atom in nine of ten, but about one magnetic run in fifty ended in another state."}, "notes": ["A learned potential took the relaxation's first steps, and DFT finished it. No distortion of lower symmetry was looked for, except any that an order of spins or orbitals brings, so the crystal may be unstable against one.", "The hull is built from a list of measured and predicted phases of these elements, in the same method. Most of those were relaxed by a learned potential and then loosely by DFT, which in a few left the potential's cell as it was.", "A label such as Se1 counts that element's sites, in the structure's order.", "The formation energy is relative to fcc Ce, trigonal Se and O₂ molecules.", "The gap in r²SCAN is typically 20 to 30% too narrow, by our tests."], "values": {"formation_energy_eV_per_atom": -1.785, "energy_above_hull_meV_per_atom": 0, "cohesive_energy_eV_per_atom": 4.68, "band_gap_eV": 1.48, "gap_is_direct": true, "least_direct_gap_eV": 1.48, "density_g_per_cm3": 4.9, "volume_Å3_per_atom": 14.84, "magnetic_order": "none", "dimensions_of_bonding": 3, "is_polar": false, "nearest_neighbours_Å": {"Se–O": 1.68, "Ce–O": 2.26}, "neighbours": {"Ce": "8 O at 2.26 to 2.56 Å", "Se1 and Se2": "3 O at 1.68 to 1.73 Å [SeO₃ trigonal pyramid]", "O1 and O4": "1 Se at 1.72 to 1.73 Å and 2 Ce at 2.36 to 2.56 Å", "O2, O3, O5 and O6": "1 Se at 1.68 to 1.71 Å and 1 Ce at 2.26 to 2.37 Å"}, "lowest_mixture_of_other_formulas": [{"formula": "Ce2(SeO3)3", "space_group": "Pnma", "share_of_atoms": 0.518, "formation_energy_eV_per_atom": -1.995, "structure_is_from": "the Materials Project"}, {"formula": "Ce(SeO3)(SeO4)", "space_group": "P2_1/c", "share_of_atoms": 0.37, "formation_energy_eV_per_atom": -1.614, "structure_is_by_analogy": true}, {"formula": "SeO2", "space_group": "P4_2/mbc", "share_of_atoms": 0.111, "formation_energy_eV_per_atom": -0.705, "structure_is_from": "the Materials Project"}], "energy_above_that_mixture_meV_per_atom": -74}, "structure": {"cell": {"a": 7.079, "b": 10.745, "c": 8.638, "beta": 125.59}, "sites": [["Ce", "4e", 0.247, 0.0962, 0.4875], ["Se", "4e", 0.1891, 0.7154, 0.9283], ["Se", "4e", 0.2843, 0.0725, 0.0688], ["O", "4e", 0.0041, 0.6011, 0.9095], ["O", "4e", 0.0534, 0.7431, 0.1988], ["O", "4e", 0.1558, 0.0873, 0.1852], ["O", "4e", 0.3861, 0.6062, 0.9579], ["O", "4e", 0.4117, 0.2155, 0.1166], ["O", "4e", 0.4775, 0.0187, 0.7865]], "relaxed_in": "r²SCAN", "before_relaxation": {"source": "a calculated one from the Materials Project", "space_group": "P2_1/c", "cell": {"a": 7.072, "b": 10.747, "c": 8.608, "beta": 125.83}, "sites": [["Ce", "4e", 0.2483, 0.096, 0.489], ["Se", "4e", 0.1894, 0.716, 0.9298], ["Se", "4e", 0.28, 0.0732, 0.0654], ["O", "4e", 0.0033, 0.6009, 0.9092], ["O", "4e", 0.0526, 0.7428, 0.1977], ["O", "4e", 0.1517, 0.0874, 0.183], ["O", "4e", 0.3872, 0.6063, 0.9598], ["O", "4e", 0.4132, 0.2156, 0.1191], ["O", "4e", 0.4828, 0.0206, 0.7903]]}}, "notes_on_the_results": {"notes": ["Through its 8 O, Ce shares edges with 2 Ce and 1 Se, and corners with 6 Se. Through its 3 O, Se1 shares an edge with 1 Ce, and corners with 3 Ce. Through its 3 O, Se2 shares corners with 3 Ce.", "Learned potentials relaxed some other structures of this formula and put them higher, and DFT didn't calculate them, so one may still be lower. The nearest is in space group Pna2_1, and is estimated to lie about 10 meV per atom higher.", "The relaxed crystal is itself among the listed phases, one from the Materials Project, and the Materials Project or the COD lists a sample in its space group.", "No moments survive from a start with parallel spins.", "The band gap is direct, at the zone-boundary point k = (0.5, 0, 0). The conduction bands are as low at a point near k = (0.4, 0, −0.2), to within 0.01 eV. Here k is in the reciprocal axes of the conventional cell."]}, "run_times": {"relaxation_and_ground_state": ["The learned potential PET-MAD, first guess at the structure, which DFT may not use (36 atoms): 12 s on 4 vCPUs (Intel Xeon).", "r²SCAN single point, 2 runs (36 atoms): 19 s (20 k-points, spin-polarised) and 21 s (90 k-points) on 16 vCPUs (AMD EPYC).", "r²SCAN relaxation (36 atoms, 20 k-points, 7 steps): 18 s on 16 vCPUs (AMD EPYC).", "r²SCAN single point with band energies, 3 runs (36 atoms, 20 k-points): from 16 s (bands at 22 k-points) to 33 s (bands at 71 k-points) on 16 vCPUs (AMD EPYC), summing to 72 s.", "Together these used 35 vCPU-minutes."]}}